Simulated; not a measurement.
{"property": "capture of carriers at a defect's level", "host": "monoclinic HfO₂", "formula": "HfO2", "space_group": "P2_1/c", "defect": "an interstitial W", "symbol": "W_i", "level": "(-3/-4)", "series": ["Capture at the levels of W_i in monoclinic HfO₂", "Capture at the (-3/-4) level of W_i in monoclinic HfO₂, alone and with a neighbouring defect", "Capture at the (-3/-4) level of interstitials in monoclinic HfO₂", "Capture at the (-3/-4) level of interstitial W, in several hosts"], "method": "Every value is calculated by DFT, and not measured, in our plane-wave PAW DFT code. Each is under its method's name: the screened hybrid HSE06; DD-r²SCAN, which is r²SCAN with a share of 1/ε∞ = 0.22 of unscreened exact exchange; the middle-range hybrid HISS; or plain r²SCAN, whose gap is too narrow. The cell has 144 sites, on r²SCAN's lattice, with one mean-value k-point and smooth cutoffs centred on 510 eV (HSE06 and HISS) and 540 eV (DD-r²SCAN and r²SCAN). Each charge's start came from a search of many sites, shapes and spins in r²SCAN and HSE06. HSE06 relaxed those starts. To find two states that a downhill path joins, one charge's structure is then given the other charge and relaxed. Each method relaxed both states at those spins, and followed each along the line through the minima, with closed shells kept unpolarised. Lower electronic states were searched for at both minima's structures, and not at the other points. The points take a looser SCF tolerance than the default, which moved a test's energy by under 0.2 meV. Where the carrier leaves its orbital on the defect, the difference of the two curves is extended as a straight line. Levels have Kumagai and Oba's correction (Phys. Rev. B 89, 195205), and count from that method's own band edges. The ions beyond the cell are added, as a second vibration that a point charge displaces, to the relaxation energies, Huang–Rhys factors, light, barriers and cross-sections. Cross-sections follow Alkauskas, Yan and Van de Walle (Phys. Rev. B 90, 075202), on each method's anharmonic curves. All take HSE06's electron–phonon coupling with the bands within 26 meV of the edge, uncorrected for the cell's charge, and a point charge's Sommerfeld factor at HSE06's harmonic mean mass. That analysis is by our own code. There is no spin–orbit coupling, dispersion term, vibrational entropy or narrowing of the gap by vibrations.", "lab_check": {"result": "This kind missed most of the marks that were set before it was compared with measurements. Only its levels passed. The figures are HSE06's, mostly for Si, Ge and GaN, and no gate oxide or silicon nitride was checked.", "levels": "Passed in HSE06 and DD-r²SCAN, and missed in the other two. 55 of 57 were found, and missed by 0.13 eV on average (10% of the gap), and by up to 0.67. DD-r²SCAN's missed by 0.13, HISS's by 0.18 and r²SCAN's by 0.28. Differences within a host missed by 0.14 eV, which is 90% of their mean size, though those over 0.2 eV had the right sign in 93% of pairs. The only three in oxides (Ga₂O₃ and ZnO) were all about 0.4 eV too shallow (34 to 71% of their depth). HSE06's gaps of GaN and AlN are 8% too narrow, and the other hybrids' 5 to 16% too wide. Oxides' gaps may be further off.", "relaxation_energies": "Missed. 20 were too large by 0.17 eV on average (53% of the measured mean), as an offset and not a factor, and the other hybrids' were larger still. In GaN about 0.07 eV of that comes from how the measured ones are defined. Changes within a host were good to 28%, and those over 0.1 eV had the right sign in 96% of pairs. Ten phonon energies were 37% too low, largely as they leave out the ions beyond the cell.", "light": "Missed. All 16 energies were too low, by 0.45 eV on average (17%; DD-r²SCAN's missed by 12% and HISS's by 11%) and by up to 1.3 in ZnO, though changes over 0.2 eV within a host all had the right sign. Ten widths in GaN were within 11% on average, but their order was unreliable.", "cross_sections": "Missed badly. 30 of 44 got a value. The 16 that release under three times their relaxation energy were off by a median factor of 10, and by up to 10⁵. The other 14 were off by a median factor of about 6,000, and by up to 10¹⁰ or more, nearly all too low, as were all 7 at attractive centres.", "barriers": "Missed. The cross-sections' own had a value for only 11, which missed by 0.02 eV on average, or as much as their size. Of the 16 classical barriers on the curves, 8 were under 0.1 eV, and the rest were 0.12 to 2.3 eV. So a high barrier or a small cross-section here doesn't show that the real capture is slow."}, "known_error": "A random sample, of 69 levels of 25 defects, was repeated in HSE06 in a cell about twice as large, at one k-point. In gaps over 2 eV the levels moved by 0.3% of the gap on average, the relaxation energies by 1.5% of their mean and the barriers by 5% of theirs. In narrower gaps those were 1.3%, 7% and 27%, the last mostly in a few cases. Cross-sections typically moved under twofold, but at worst by over 10⁵ (in Ge). By the later, fuller set of those repeats, about one in nine distances between the minima, and one in seven Huang–Rhys factors, moved by 10% or more. Searching 26 crossings in all coordinates changed their barriers by about 20% of their mean, and lowered 5 by over 0.1 eV. In a small cell, VASP's HSE06 repeated 172 sums of the two relaxation energies to 0.3% of their mean in the wider gaps, and to 0.5% in the narrower. In one more it ended in another electronic state, and was 55% higher. A barrier that rests on an extended curve is rough. Searching 47 defects again, with three times the random moves, found a state that was over 0.1 eV lower at 5 of their 154 stable charges (3%), all in oxides.", "definitions": "Q is the mass-weighted distance along the straight line from the higher charge's minimum (x = 0) to the lower's (x = 1). A charge's relaxation energy is its energy at the other's structure above its own minimum. Its phonon energy is from the cell's curvature along Q about that minimum, and its Huang–Rhys factor counts the phonons in its relaxation. A barrier on the curves is the least classical energy at which the two states meet, with the carrier at its band's edge. Tunnelling or a crossing off the line can make a real activation energy far lower, and a repulsive centre's field adds to it. Marcus's is (released − λ)²/4λ, for the mean relaxation energy λ, where the two are within twofold. A capture is inverted if it releases more than the final charge's relaxation energy. Light's energies are vertical ones, between the level and that band's edge. They're given where they lie in the gap and both charges keep the carrier on the defect, and don't show that it glows. A width is at half height, for a Gaussian. It takes one vibration along the line for all those in the cell, and so is narrower than they would give wherever soft and stiff ones both take part. A cross-section is for direct capture by many phonons alone, into one final structure, and is the coefficient over √(3kT/m), with the density-of-states mass. It leaves out capture through excited or hydrogen-like states, other vibrations, Auger capture and light, so a real one can be far larger. The carrier is taken to be in its band, though many oxides trap holes by themselves. A host's atom between the sites, with an empty site beside it, has sometimes just swung aside by about 1 Å, with its bonds whole. A small v is a vacancy.", "notes_with_values_in_HSE06_unless_they_name_another_method": ["In this host HSE06 traps a hole with no defect, about 0.11 eV from its band's edge. So a defect binds one only by as much as its level is deeper than that.", "Some of these results are doubtful; see the notes after them."], "band_gap_eV": {"HSE06": 5.72, "DD-r²SCAN": 6.58, "HISS": 6.58, "r²SCAN": 4.59}, "level_above_valence_band_eV": {"HSE06": 5.37, "DD-r²SCAN": 5.94, "HISS": 6.13, "r²SCAN": 4.63}, "distance_between_the_minima_u½Å": {"HSE06": 6.59, "DD-r²SCAN": 7.32, "HISS": 7.25, "r²SCAN": 6.61}, "longest_move_of_an_atom_Å": {"HSE06": 0.38, "DD-r²SCAN": 0.39, "HISS": 0.39, "r²SCAN": 0.4}, "part_of_each_relaxation_energy_from_ions_beyond_the_cell_eV": 0.28, "states": [{"charge": -3, "net_spin_μB": 1, "structure_in_HSE06": "One W lies between the sites, with 4 O at 2.09 to 2.23 Å and 6 Hf at 2.58 to 2.76 Å.", "relaxation_energy_eV": {"HSE06": 0.85, "DD-r²SCAN": 0.91, "HISS": 0.9, "r²SCAN": 0.84}, "phonon_energy_meV": {"HSE06": 16, "DD-r²SCAN": 17, "HISS": 17, "r²SCAN": 16}, "Huang_Rhys_factor": {"HSE06": 39.0, "DD-r²SCAN": 40.0, "HISS": 40.0, "r²SCAN": 38.0}}, {"charge": -4, "net_spin_μB": 0, "structure_in_HSE06": "One W lies between the sites, with 4 O at 2.11 to 2.24 Å and 6 Hf at 2.58 to 2.84 Å.", "relaxation_energy_eV": {"HSE06": 1.11, "DD-r²SCAN": 1.17, "HISS": 1.23, "r²SCAN": 0.94}, "phonon_energy_meV": {"HSE06": 16, "DD-r²SCAN": 17, "HISS": 17, "r²SCAN": 16}, "Huang_Rhys_factor": {"HSE06": 54.0, "DD-r²SCAN": 57.0, "HISS": 60.0, "r²SCAN": 45.0}}], "electron_capture": {"reaction": "W_i(-3) + e⁻ → W_i(-4)", "centre": "repulsive", "energy_released_eV": {"HSE06": 0.35, "DD-r²SCAN": 0.64, "HISS": 0.45, "r²SCAN": -0.04}, "Marcus's_barrier_eV": {"HSE06": 0.1, "DD-r²SCAN": 0.04, "HISS": 0.09, "r²SCAN": 0.25}, "absorbed_light_that_frees_the_carrier_eV": {"HSE06": 1.2, "DD-r²SCAN": 1.55, "HISS": 1.35, "r²SCAN": 0.79}, "doubts_on_the_cross_section": "A point charge overstates the repulsion of so heavy or weakly screened a carrier.", "direct_multiphonon_cross_section_at_300_K_cm²": {"HSE06": 8.4e-23, "DD-r²SCAN": 1.8e-21, "HISS": 6.4e-23, "r²SCAN": "under 1e-24"}, "its_range_among_the_hybrids_in_decades": 1.4, "in_HSE06": {"coupling_eV_per_u½Å": 0.01, "coupling_taken_at": "W_i(-4)", "Sommerfeld_factor_at_300_K": 4.6e-06, "coefficient_at_300_K_cm³_per_s": 7.9e-16, "cross_section_cm²": {"150 K": "under 1e-24", "450 K": 2.4e-21}, "its_activation_energy_near_300_K_eV": 0.24}}, "hole_capture": {"reaction": "W_i(-4) + h⁺ → W_i(-3)", "centre": "attractive", "energy_released_eV": {"HSE06": 5.37, "DD-r²SCAN": 5.94, "HISS": 6.13, "r²SCAN": 4.63}, "barrier_rests_on_an_extended_curve_in": "HSE06, DD-r²SCAN, HISS and r²SCAN", "barrier_on_the_curves_eV": {"HSE06": "over 2.5", "DD-r²SCAN": "over 2.5", "HISS": "over 2.5", "r²SCAN": "over 2.5"}, "Marcus's_barrier_eV": {"HSE06": "over 2.5", "DD-r²SCAN": "over 2.5", "HISS": "over 2.5", "r²SCAN": "over 2.5"}, "emitted_light_eV": {"HSE06": 4.52, "DD-r²SCAN": 5.03, "HISS": 5.23, "r²SCAN": 3.79}, "its_width_at_0_K_eV": {"HSE06": 0.38, "DD-r²SCAN": 0.38, "HISS": 0.38, "r²SCAN": 0.38}, "doubts_on_the_cross_section": "In HSE06 the capture releases over three times its relaxation energy, where one vibration gives far too little, and other routes usually take over. An attractive centre often captures much faster through its hydrogen-like states.", "direct_multiphonon_cross_section_at_300_K_cm²": {"HSE06": "under 1e-24", "DD-r²SCAN": "under 1e-24", "HISS": "under 1e-24", "r²SCAN": "under 1e-24"}, "in_HSE06": {"coupling_eV_per_u½Å": 0.0031, "coupling_taken_at": "W_i(-4)", "Sommerfeld_factor_at_300_K": 60.0}}, "agreement_between_methods": {"the_level_lies": {"in the gap's upper half": "HSE06, DD-r²SCAN and HISS", "outside the gap": "r²SCAN"}, "the_lower_barrier_on_the_curves_is": {"the electron's": "HSE06, DD-r²SCAN, HISS and r²SCAN"}, "the_electron's_capture_is": {"not inverted": "HSE06, DD-r²SCAN, HISS and r²SCAN"}, "the_hole's_capture_is": {"inverted": "HSE06, DD-r²SCAN, HISS and r²SCAN"}, "range_of_λ_among_the_hybrids_as_percent_of_its_mean": 8}, "atoms_in_HSE06": {"orbital_that_takes_the_carrier": "By Löwdin's projections at x = 0.5 and one k-point, which can make like atoms differ, it has 28% on W1 (mostly d), 17% on Hf1 (mostly d), 12% on Hf7 (mostly d) and 8% on Hf4 (mostly d), and 3% on the half of the atoms that is furthest from the defect.", "bonds_and_near_distances_that_change_most_Å_from_-3_to_-4": ["Hf7–O10 2.159 → 2.580", "Hf4–O6 2.351 → 2.567", "Hf7–O8 2.283 → 2.454", "Hf7–O9 2.299 → 2.458", "Hf3–W1 2.683 → 2.835", "Hf4–O7 2.233 → 2.342"], "columns": "atom | place at x = 0, in Å from the defect's middle | move to x = 1, in Å | moments at x = 0 and 1, in μB | Bader charges likewise", "nearest_atoms": ["W1 | 0.00 0.00 0.00 | -0.03 0.12 -0.05 | 0.44 0.00 | -0.01 -0.27", "O1 | -0.94 -1.57 1.01 | 0.03 0.10 0.00 | 0.02 0.00 | -1.32 -1.34", "O2 | 1.57 0.96 -1.09 | 0.07 -0.03 0.03 | 0.00 0.00 | -1.40 -1.40", "O3 | -1.43 1.68 0.07 | -0.08 0.03 0.27 | 0.02 0.00 | -1.36 -1.34", "O4 | 1.20 1.07 1.55 | 0.01 -0.04 0.03 | 0.02 0.00 | -1.40 -1.41", "Hf1 | -2.49 -0.20 0.61 | -0.04 -0.01 0.00 | 0.19 0.00 | 2.33 2.34", "Hf2 | 0.51 2.61 0.17 | 0.02 0.02 0.02 | 0.01 0.00 | 2.54 2.42", "Hf3 | 0.05 -0.61 2.61 | -0.01 0.00 0.08 | -0.03 0.00 | 2.49 2.61", "Hf4 | 0.95 -0.66 -2.47 | -0.14 0.10 -0.01 | 0.06 0.00 | 2.49 2.38", "Hf5 | 0.59 -2.67 0.01 | 0.00 0.06 -0.02 | 0.02 0.00 | 2.42 2.44", "Hf6 | 2.69 -0.26 0.57 | 0.00 0.01 -0.02 | 0.00 0.00 | 2.52 2.52", "O5 | -0.71 0.56 -2.86 | 0.13 0.21 -0.29 | 0.06 0.00 | -1.38 -1.37", "O6 | 2.38 -1.73 -0.95 | 0.01 -0.05 0.08 | 0.00 0.00 | -1.41 -1.40", "Hf7 | -1.92 1.96 -1.97 | 0.18 -0.23 0.20 | 0.04 0.00 | 2.73 2.38", "O7 | 2.57 -1.76 -3.53 | -0.03 0.02 0.02 | 0.00 0.00 | -1.41 -1.42", "O8 | -3.06 3.59 -0.85 | 0.01 -0.01 0.01 | 0.00 0.00 | -1.41 -1.40", "O9 | -3.09 0.93 -3.66 | 0.00 -0.04 0.00 | 0.00 0.00 | -1.42 -1.41", "O10 | -2.58 3.42 -3.42 | -0.02 0.04 -0.07 | 0.00 0.00 | -1.41 -1.40"]}, "curves_in_HSE06": {"columns": "x | Q in u½Å | the cell's energy in eV above its own minimum, of W_i(-3) | of W_i(-4). Brackets mark a point that the curve leaves out, as one charge's electrons are changing their state there or before it, and a dash one that wasn't obtained.", "points": ["-0.96 | -6.34 | 2.647 | –", "-0.76 | -5.00 | 1.438 | (2.725)", "-0.54 | -3.58 | 0.627 | (1.877)", "-0.39 | -2.59 | 0.293 | 1.479", "0.00 | 0.00 | 0.000 | 0.829", "0.25 | 1.65 | 0.064 | 0.536", "0.50 | 3.29 | 0.204 | 0.276", "0.75 | 4.94 | 0.371 | 0.078", "1.00 | 6.59 | 0.569 | 0.000", "1.34 | 8.85 | 1.081 | 0.191", "1.60 | 10.52 | (1.726) | 0.628", "1.86 | 12.27 | – | 1.428", "2.13 | 14.01 | – | 2.638"]}, "host_crystal": {"primitive_cell_Å": ["5.1136 0.0000 -0.0068", "0.0000 5.1816 0.0000", "-0.8647 0.0000 5.2237"], "supercell_matrix": [[-1, 2, -1], [1, 2, 1], [2, -1, -1]], "nearest_image_Å": 12.4, "means_over_directions_in_r²SCAN": {"optical_permittivity": 4.55, "static_permittivity": 17.6, "mean_longitudinal_optical_phonon_meV": 83}, "masses_of_one_band_and_valley_in_HSE06": {"electron": {"density_of_states": 1.6, "harmonic_mean": 1.3}, "hole": {"density_of_states": 3.1, "harmonic_mean": 2.7}}}, "notes_on_the_results": {"notes_with_values_in_HSE06_unless_they_name_another_method": ["W_i(-3) is never the lowest charge (a negative U), by at least 0.24 eV: -2 and -4 are equal at 5.61 eV from the valence band's edge.", "In r²SCAN the level lies outside the gap, so one of the two charges would give up its carrier to a band.", "In r²SCAN the curves leave out one or more points at or between the minima, from where the energy or slope breaks from their trend, so barriers beyond that are less sure."]}, "run_times": ["HSE06 relaxation and search for lower electronic states in our DFT code, 3 runs (145 atoms): 34 to 72 s each on one H100.", "HSE06 in our DFT code: both charges' relaxations, the points of both curves, and the searches for lower electronic states (145 atoms): 281 s on one H100.", "HSE06 relaxation of the perfect supercell, and band edges in the primitive cell, in our DFT code (144 atoms): 19 s on one H200.", "HSE06 electron–phonon couplings with the band edges in our DFT code (145 atoms): 75 s on one H100.", "DD-r²SCAN in our DFT code: both charges' relaxations, the points of both curves, and the searches for lower electronic states (145 atoms): 484 s on one H100.", "DD-r²SCAN relaxation of the perfect supercell, and band edges in the primitive cell, in our DFT code (144 atoms): 17 s on one H200.", "HISS in our DFT code: both charges' relaxations, the points of both curves, and the searches for lower electronic states (145 atoms): 356 s on one H100.", "HISS relaxation of the perfect supercell, and band edges in the primitive cell, in our DFT code (144 atoms): 49 s on one H200.", "r²SCAN in our DFT code: both charges' relaxations, the points of both curves, and the searches for lower electronic states (145 atoms): 1,139 s on 32 vCPUs (AMD EPYC).", "r²SCAN relaxation of the perfect supercell, and band edges in the primitive cell, in our DFT code (144 atoms): 20 s on 32 vCPUs (AMD EPYC)."]}